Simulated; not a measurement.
{"what": "One He atom of 25 eV hits Si(100)-(2×1), with one Br on each dimer atom, along the normal, as an ion from a plasma would", "aimed_at": "point 1 of an evenly scattered sequence", "series": "Other records change one of the energy, the projectile, the angle, the aim and the surface.", "method": "Born–Oppenheimer dynamics on r²SCAN forces from plane-wave PAW DFT in VASP, at a cutoff of 400 eV, with the PAW files Si_GW, H_GW, Br_GW and He_GW, the Γ point, Gaussian smearing of 0.08 eV and no dipole correction. Our script moved the atoms by velocity Verlet, with a varying time step. The slab was relaxed in r²SCAN, to forces of 0.04 eV/Å, and starts at rest, with no thermal or zero-point motion. The He arrives as a neutral atom with 25 eV far from the surface, and stands for an ion that has been neutralised on its way in. The atoms at the slab's back are on weak springs, with friction and a mass of at least 16 daltons, so that they take up the shock as a deep solid would. Atoms over 6.1 Å to the side of the first contact have a weaker friction, which takes up what would have spread sideways, unless the projectile has touched them or they're off their sites. Spin-polarised states are tried as atoms come loose. They're also tried every 70 steps while a bond is broken. From 268 fs on, up to 32 more trials come every four steps while a recoil of B, C, N, O, S, Se, Mo or W that has been torn from its bonds has no moment, or has come back with a high spin (when a lower one is tried), and up to 20 of them every ten steps while a bond is broken and there's no spin. A torn recoil counts as loose. If a trial's state is lower, and the atom or group that gains the moment is loose, that gets the difference back as motion, having been pulled back by too high a state. Otherwise the difference is lost. Whatever comes clear of the slab is taken out of the cell, and its energy is corrected for the rest of its way by calculating it and the slab apart. The run ends 60 fs after the last atom had 1 eV or was on its way out, or at a limit of time or steps. It goes on for up to 510 fs after the hardest collision while a halogen, or a projectile heavier than He, is driven in and most of the energy is potential, since it may then rebound. If a bond has changed, an atom other than H is over 2 Å from its place, or the slab has gained or lost an atom, it's then relaxed with its back held, which is a sudden quench.", "surface": "The slab was cut from the bulk crystal, with 7 atomic layers and an H-capped back. The lowest 2 layers and their H are held. For this impact it was repeated sideways, to 2 times the area and thickened by 2.7 Å of its crystal. The cell is Si₁₄₄Br₁₆H₃₂, over 236 Å², and 13.7 Å thick. Here only 64 atoms count as its back, and the rest are free.", "known_errors": "This is one trajectory, and no yield or mean. The first collision changes smoothly with the aim and the energy, but what leaves and what damage stays can change wholly with a shift of a few tenths of an Å, as a real surface's vibrations would bring. The surface is undamaged, where one under a plasma is soon disordered. The electrons stay in their ground state, so an ion's neutralisation energy and any heating of the electrons are left out. Along the part of its path that lies no more than 1 Å outside the slab, Lindhard and Scharff's formula puts the projectile's loss to them at 4.2 eV (17% of its energy), which is only a rough guide for so slow an atom. The usual cells' sizes and frictions were tested with the learned potential NEP89 and a ZBL repulsion, on 780 impacts of Ar at 25 to 75 eV on 13 surfaces, against cells of about 800 to 1,500 atoms, which for the amorphous ones were wider but no deeper. The projectile's fate was the same in 97%, and the energy that it kept differed by a mean 0.4% of the impact's. Where either cell lost an atom off its top, both lost as many in about 70%. The counts of broken bonds differed by 28% of their mean. This sort of impact hasn't been checked against measurements.", "depths": "Depths count down from the host's top, which is the highest atom of its own elements in the slab at rest, outside any loose molecule, and are negative above that. Bonds are judged by distance.", "first_atoms_near_the_line_of_flight_in_r²SCAN": [{"atom": "Br", "depth_Å": -2.1, "off_the_line_by_Å": 0.93, "bonded_to": "1 Si", "its_shortest_bond_Å": 2.22, "Bader_charge_e": -0.65}, {"atom": "Si", "depth_Å": 0.0, "off_the_line_by_Å": 0.7, "bonded_to": "3 Si and 1 Br", "its_shortest_bond_Å": 2.22, "Bader_charge_e": 0.69}, {"atom": "Si", "depth_Å": 1.2, "off_the_line_by_Å": 1.33, "bonded_to": "4 Si", "its_shortest_bond_Å": 2.35}, {"atom": "Si", "depth_Å": 2.69, "off_the_line_by_Å": 1.8, "bonded_to": "4 Si", "its_shortest_bond_Å": 2.33}], "outcome_in_r²SCAN": "The He is reflected, and keeps 4.25 eV (17.0% of its energy). Nothing else leaves within 481 fs. No bond is left broken or new.", "the_trajectory_in_r²SCAN": {"fs": 481, "steps": 396, "the_projectile's_greatest_depth_Å": 2.85, "its_closest_approaches_Å": {"Br": 1.23, "Si": 0.82}, "falls_to_a_lower_electronic_state": ["0.01 eV at 182 fs"], "what_came_clear": [{"what": "He", "through": "the top", "clear_after_fs": 243, "kinetic_energy_far_away_eV": 4.25, "degrees_from_the_normal": 12, "turned_by_degrees": 168, "cost_of_the_rest_of_its_way_when_taken_out_eV": 0.0}], "greatest_kinetic_energy_of_one_of_the_slab's_atoms_eV": {"Si": {"in_the_trajectory": 7.06, "from_a_head-on_collision_of_two_free_atoms": 10.92}, "Br": {"in_the_trajectory": 2.26, "from_a_head-on_collision_of_two_free_atoms": 4.54}}, "where_the_energy_is_at_the_end_eV": {"the_motion_of_all_that_left": 4.25, "the_motion_of_all_that_stayed": 7.05, "potential_energy": 7.61, "taken_up_by_friction": 6.09, "lost_in_changes_of_electronic_state": 0.01, "lost_by_the_total's_error": -0.02}, "some_steps": {"columns": ["fs", "the projectile's depth, Å", "its kinetic energy, eV", "its nearest atom, Å", "the slab's kinetic energy, eV", "the potential energy, eV"], "rows": [[0.4, -5.02, 24.98, "Br 3.07", 0.0, 0.02], [2.2, -4.37, 24.82, "Br 2.45", 0.0, 0.18], [4.1, -3.72, 23.5, "Br 1.87", 0.0, 1.49], [6.2, -3.08, 17.64, "Br 1.38", 0.04, 7.31], [8.6, -2.5, 14.1, "Br 1.28", 0.47, 10.44], [10.9, -2.07, 21.12, "Br 1.74", 0.93, 2.88], [12.9, -1.71, 23.27, "Br 2.34", 1.03, 0.64], [14.8, -1.36, 23.39, "Si 2.47", 1.04, 0.51], [21.1, -0.39, 2.35, "Si 0.82", 2.79, 19.99], [52.1, -1.53, 11.23, "Br 2.05", 8.33, 5.41], [98.8, 2.47, 8.1, "Si 1.93", 5.37, 11.28], [169.5, 2.2, 2.81, "Si 1.93", 7.0, 14.24], [241.7, -5.39, 4.24, "Br 3.39", 7.7, 10.96], [283.0, null, null, null, 6.51, 11.54], [451.0, null, null, null, 8.08, 7.12]]}}, "starting_structure": {"about": "36 atoms at and beneath the first contact, relaxed in r²SCAN. All places are in Cartesian Å, with x and y from the aim, and z from the host's top. The line of flight crosses x = y = 0 at z = 4.09.", "cell": [[10.872, 10.872, 0.0], [-10.872, 10.872, 0.0], [0.0, 0.0, 27.7]], "r²SCAN_gap_on_these_k-points_eV": 1.2, "atoms": ["Br 0.93 0.06 2.10", "Br -1.79 -2.66 2.10", "Br -1.81 2.79 2.10", "Br 3.63 -2.65 2.10", "Br -4.53 0.07 2.10", "Br 3.64 2.78 2.10", "Br 0.91 -5.36 2.10", "Br 0.91 5.51 2.10", "Si 0.41 0.57 0.00", "Si -1.30 2.28 -0.01", "Si -2.31 -2.15 0.00", "Si -4.01 -0.44 -0.01", "Si 3.13 3.29 0.00", "Si 1.42 5.00 -0.01", "Si 4.14 -3.16 -0.01", "Si 1.42 -5.87 -0.01", "Si -0.51 -1.23 -1.20", "Si 2.21 1.49 -1.20", "Si -3.23 -3.94 -1.20", "Si -3.09 1.36 -1.21", "Si -0.38 4.08 -1.21", "Si 2.34 -4.08 -1.21", "Si 5.06 -1.36 -1.21", "Si -5.81 -1.36 -1.21", "Si 0.91 -2.65 -2.45", "Si 3.63 0.07 -2.45", "Si -4.52 2.79 -2.45", "Si -1.80 -5.37 -2.45", "Si -1.80 0.06 -2.69", "Si 0.92 2.78 -2.69", "Si -4.52 -2.66 -2.69", "Si 2.28 -1.29 -3.84", "Si -0.44 -4.01 -3.84", "Si -0.44 1.42 -4.02", "Si -3.16 -1.30 -4.02", "Si 0.95 0.03 -5.29"]}, "run_times": ["r²SCAN relaxation in VASP (192 atoms): 1,240 s on 32 vCPUs (AMD EPYC).", "single points of a free atom or molecule in VASP, in several spin states (r²SCAN) (1 atoms): 33 s on 16 vCPUs (AMD EPYC).", "a leg of a r²SCAN trajectory in VASP, 5 runs (193 atoms): 6,395 to 7,595 s each on 32 vCPUs (AMD EPYC, Intel Xeon).", "single points in VASP (r²SCAN, r²SCAN+rVV10, PBEsol, RPBE), 2 runs (192 to 193 atoms): 383 to 563 s each on 32 vCPUs (AMD EPYC).", "single points of a free atom or molecule in VASP, in several spin states (r²SCAN, r²SCAN+rVV10, PBEsol, RPBE) (1 atoms): 79 s on 16 vCPUs (AMD EPYC).", "r²SCAN relaxation in VASP, after an impact (192 atoms): 1,812 s on 32 vCPUs (AMD EPYC).", "r²SCAN single point in VASP, with Bader's charges by critic2 (192 atoms): 284 s on 32 vCPUs (AMD EPYC).", "single points in VASP (r²SCAN, HSE06), 2 runs (192 to 193 atoms): 2,211 to 3,127 s each on 32 vCPUs (AMD EPYC, Intel Xeon).", "single points of a free atom or molecule in VASP, in several spin states (r²SCAN, HSE06) (1 atoms): 61 s on 16 vCPUs (AMD EPYC)."]}